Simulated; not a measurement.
{"series": "A radical breaks one of a surface atom's bonds (the etchant: Cl; the atom's end groups: I; the atom's bonds to the solid: 3; the atom that the radical attacks: the reacting one; the kind of bond: one to the solid)", "what_changes": "the surface and its site", "about": "These values are gathered from the members' own records, and the series may have further members that aren't given here. A pair of members is compared in the methods that have both. The methods disagree on it if two put it in opposite orders, each by more than any stated margin, and it's otherwise too close to tell if one is within that margin. Signs are counted likewise. A percentage is null where the mean size is within the margin. Agreement between methods doesn't show that they're right.", "quantities": [{"quantity": "the adsorption energy, in eV", "methods_and_checks": [{"for": ["Ge(100)-(2×1), with one I on each dimer atom; site 1; (*Ge)₂(*GeI)GeI; bond to *GeI (a dimer bond)"], "about": "Plane-wave PAW DFT on slabs in the DFT code, with no zero-point terms. A learned potential proposed the structures, r²SCAN+rVV10 converged them, and any other method is a single point on those. For five abstractions of H from silanes and germane by H or Br atoms in the gas, whose measured activation energies are 0.03 to 0.22 eV, r²SCAN+rVV10 and HSE06-D3(BJ) gave no barrier, and CCSD(T) on r²SCAN+rVV10's paths was 67% too low, so all missed our mark. The highest step of one atom's removal didn't predict the measured activation energies of eight whole etches of Si and SiO₂, and missed our mark. Three of those, all by halogens or their atoms, had a stage for which no path to a stable product was found, and the other five were off by 0.8 eV on average (about 80%). RPBE has no dispersion term, so can put a state that dispersion binds, as it does a large adsorbed molecule, far too high. The methods' agreement is therefore also counted without it."}, {"for": ["Si(100)-(2×1), with one I on each dimer atom; site 1; (*Si)₂(*SiI)SiI; bond to *SiI (a dimer bond)"], "about": "Plane-wave PAW DFT on slabs in the DFT code, with no zero-point terms. A learned potential proposed the structures, r²SCAN+rVV10 converged them, and any other method is a single point on those. For five abstractions of H from silanes and germane by H or Br atoms in the gas, whose measured activation energies are 0.03 to 0.22 eV, r²SCAN+rVV10 and HSE06-D3(BJ) gave no barrier, and CCSD(T) on r²SCAN+rVV10's paths was 67% too low, so all missed our mark. The highest step of one atom's removal didn't predict the measured activation energies of eight whole etches of Si and SiO₂, and missed our mark. Three of those, all by halogens or their atoms, had a stage for which no path to a stable product was found, and the other five were off by 0.8 eV on average (about 80%). RPBE has no dispersion term, so can put a state that dispersion binds, as it does a large adsorbed molecule, far too high. The methods' agreement is therefore also counted without it. A value “on a cluster” is a hybrid's on the slab, corrected to the named method on a cluster that is cut from it, and so isn't independent of that hybrid's."}], "members": [{"member": "Ge(100)-(2×1), with one I on each dimer atom; site 1; (*Ge)₂(*GeI)GeI; bond to *GeI (a dimer bond)", "note": "Its own record lists a doubt. One of its states has partly filled levels, and so no true spin state. Here the adsorbed radical has already lost most of its spin, and so is chemically bound.", "r²SCAN+rVV10": -1.29, "HSE06-D3(BJ)": -1.11, "rev-vdW-DF2": -1.61, "RPBE": -0.88}, {"member": "Si(100)-(2×1), with one I on each dimer atom; site 1; (*Si)₂(*SiI)SiI; bond to *SiI (a dimer bond)", "note": "Its own record lists a doubt. Its layer is crowded, and the value includes that strain or its relief.", "r²SCAN+rVV10": -0.95, "HSE06-D3(BJ)": -0.83, "rev-vdW-DF2": -1.08, "RPBE": -0.77, "ωB97M-V on a cluster": -0.6}], "agreement": {"margin": 0.03, "all methods but RPBE and ωB97M-V on a cluster": {"on_each_member's_sign": {"agree": 2, "disagree": 0}, "on_each_pair's_order": {"agree": 1, "disagree": 0}}, "all methods": {"on_each_member's_sign": {"agree": 2, "disagree": 0}, "on_each_pair's_order": {"agree": 1, "disagree": 0}}, "HSE06-D3(BJ) against r²SCAN+rVV10": {"on_each_member's_sign": {"agree": 2, "disagree": 0}, "on_each_pair's_order": {"agree": 1, "disagree": 0}, "mean_difference": 0.15, "mean_absolute_difference_as_percent_of_the_mean_size": 13.4, "mean_absolute_difference_in_changes_between_members_as_percent_of_their_mean_size": 17.6}, "rev-vdW-DF2 against r²SCAN+rVV10": {"on_each_member's_sign": {"agree": 2, "disagree": 0}, "on_each_pair's_order": {"agree": 1, "disagree": 0}, "mean_difference": -0.225, "mean_absolute_difference_as_percent_of_the_mean_size": 20.1, "mean_absolute_difference_in_changes_between_members_as_percent_of_their_mean_size": 55.9}, "RPBE against r²SCAN+rVV10": {"on_each_member's_sign": {"agree": 2, "disagree": 0}, "on_each_pair's_order": {"agree": 1, "disagree": 0}, "mean_difference": 0.295, "mean_absolute_difference_as_percent_of_the_mean_size": 26.3, "mean_absolute_difference_in_changes_between_members_as_percent_of_their_mean_size": 67.6}}}]}